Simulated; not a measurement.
{"formula": "CaCuMg14O16", "space_group": "Pmmm", "property": "electric field gradients and quadrupole couplings", "method": {"name": "r²SCAN+U (U = 3 eV on Cu)", "program": "dft", "known_error": "In our tests on 74 crystals, none a known magnet or with a U, 83 quadrupole couplings lay typically 10% from the measured ones, but small ones can be far off, and in four salts with nearly degenerate d orbitals Fe's Mössbauer splittings were mostly 1.6 to 3 times too large."}, "notes": ["The gradients are for atoms at rest. Vzz is the tensor's principal value of largest size. A coupling is the size of eQVzz/h, for the isotope's tabulated quadrupole moment Q (Stone, IAEA, INDC(NDS)-0833, 2021). A site's number counts its element's sites in the structure's order.", "The gradients are those of the magnetic state, whose order, uneven filling of the orbitals or slight distortion can give a site a gradient or an asymmetry that the structure's symmetry forbids. Where it makes a site's atoms differ, the largest is given. An NQR line leaves out the hyperfine field of that order, which would split it.", "The remaining notes are on the crystal's structure and ground state.", "In our tests on ten oxides and oxychlorides of divalent Cu, the gap in r²SCAN with a U missed measured ones by 0.4 eV on average, and was from 1.0 too narrow to 0.4 too wide.", "r²SCAN+U can choose the wrong magnetic order, or give one to a crystal that really has none."], "caution": "Some of these results are doubtful; see the notes after them.", "values": {"sites": {"Ca": {"Vzz_1e21_V_per_m2": -5.01, "asymmetry": 0.47, "isotope": "43Ca", "quadrupole_coupling_size_MHz": 4.94, "highest_NQR_line_MHz": 1.03}, "Cu": {"Vzz_1e21_V_per_m2": 19.2, "asymmetry": 0.67, "Vzz_axis": "along b (towards a neighbouring O)", "isotope": "63Cu", "quadrupole_coupling_size_MHz": 102, "highest_NQR_line_MHz": 54.7}, "Mg1": {"Vzz_1e21_V_per_m2": -1.26, "asymmetry": 0.45, "isotope": "25Mg", "quadrupole_coupling_size_MHz": 6.08, "highest_NQR_line_MHz": 1.76}, "Mg2": {"Vzz_1e21_V_per_m2": -1.09, "asymmetry": 0.51, "isotope": "25Mg", "quadrupole_coupling_size_MHz": 5.24, "highest_NQR_line_MHz": 1.5}, "Mg3": {"Vzz_1e21_V_per_m2": -0.49, "asymmetry": 0.65, "isotope": "25Mg", "quadrupole_coupling_size_MHz": 2.35, "highest_NQR_line_MHz": 0.658}, "Mg4": {"Vzz_1e21_V_per_m2": -0.53, "asymmetry": 0.64, "isotope": "25Mg", "quadrupole_coupling_size_MHz": 2.55, "highest_NQR_line_MHz": 0.717}, "Mg5": {"Vzz_1e21_V_per_m2": -0.38, "asymmetry": 0.19, "isotope": "25Mg", "quadrupole_coupling_size_MHz": 1.85, "highest_NQR_line_MHz": 0.551}, "Mg6": {"Vzz_1e21_V_per_m2": -0.38, "asymmetry": 0.45, "isotope": "25Mg", "quadrupole_coupling_size_MHz": 1.85, "highest_NQR_line_MHz": 0.535}, "Mg7": {"Vzz_1e21_V_per_m2": -0.55, "asymmetry": 0.33, "isotope": "25Mg", "quadrupole_coupling_size_MHz": 2.65, "highest_NQR_line_MHz": 0.78}, "O1": {"Vzz_1e21_V_per_m2": -5.88, "asymmetry": 0.04, "isotope": "17O", "quadrupole_coupling_size_MHz": 3.64, "highest_NQR_line_MHz": 1.09}, "O2": {"Vzz_1e21_V_per_m2": 0.5, "asymmetry": 0.67, "isotope": "17O", "quadrupole_coupling_size_MHz": 0.307, "highest_NQR_line_MHz": 0.086}, "O3": {"Vzz_1e21_V_per_m2": 4.91, "asymmetry": 0.31, "isotope": "17O", "quadrupole_coupling_size_MHz": 3.04, "highest_NQR_line_MHz": 0.894}, "O4": {"Vzz_1e21_V_per_m2": -0.43, "asymmetry": 0.63, "isotope": "17O", "quadrupole_coupling_size_MHz": 0.269, "highest_NQR_line_MHz": 0.076}, "O5": {"Vzz_1e21_V_per_m2": 2.55, "asymmetry": 0.22, "isotope": "17O", "quadrupole_coupling_size_MHz": 1.58, "highest_NQR_line_MHz": 0.469}, "O6": {"Vzz_1e21_V_per_m2": 0.76, "asymmetry": 0.91, "isotope": "17O", "quadrupole_coupling_size_MHz": 0.468, "highest_NQR_line_MHz": 0.126}, "O7": {"Vzz_1e21_V_per_m2": -2.4, "asymmetry": 0.16, "isotope": "17O", "quadrupole_coupling_size_MHz": 1.49, "highest_NQR_line_MHz": 0.444}, "O8": {"Vzz_1e21_V_per_m2": -0.54, "asymmetry": 0.27, "isotope": "17O", "quadrupole_coupling_size_MHz": 0.333, "highest_NQR_line_MHz": 0.099}, "O9": {"Vzz_1e21_V_per_m2": -0.32, "asymmetry": 0.25, "isotope": "17O", "quadrupole_coupling_size_MHz": 0.195, "highest_NQR_line_MHz": 0.058}}}, "structure": {"cell": {"a": 4.273, "b": 8.414, "c": 8.571}, "sites": [["Ca", "1a", 0, 0, 0], ["Cu", "1e", 0, 0.5, 0], ["Mg", "1c", 0, 0, 0.5], ["Mg", "1g", 0, 0.5, 0.5], ["Mg", "2o", 0.5, 0.2578, 0], ["Mg", "2p", 0.5, 0.2511, 0.5], ["Mg", "2s", 0.5, 0, 0.2562], ["Mg", "2t", 0.5, 0.5, 0.2512], ["Mg", "4u", 0, 0.2551, 0.2551], ["O", "1b", 0.5, 0, 0], ["O", "1d", 0.5, 0, 0.5], ["O", "1f", 0.5, 0.5, 0], ["O", "1h", 0.5, 0.5, 0.5], ["O", "2m", 0, 0.2679, 0], ["O", "2n", 0, 0.2503, 0.5], ["O", "2q", 0, 0, 0.2626], ["O", "2r", 0, 0.5, 0.2623], ["O", "4v", 0.5, 0.2501, 0.2491]], "relaxed_in": "r²SCAN+U (U = 3 eV on Cu)", "starting_structure": "a calculated one from the Materials Project"}, "ground_state": {"method": "r²SCAN+U", "program": "dft", "energy_above_hull_meV_per_atom": 44, "magnetic_order": "antiferromagnetic"}, "notes_on_the_results": {"notes": ["By Löwdin's projections, Cu's d orbitals hold 9.31 electrons, and dxy + dx²−y² − (dxz + dyz)/2 − dz² is +0.63, with z along the axis of Vzz. These counts move charge from anions to cations, so they compare only between sites with like neighbours, and to about 0.03 electron. A positive imbalance makes Vzz more positive, but uneven p orbitals, which aren't counted, often outweigh it.", "Where the asymmetry is near 1, Vzz's sign and axis say little.", "The remaining notes are on the crystal's structure and ground state.", "The electrons with a U may settle in several states, and this is the lowest that a search found in this cell."]}, "run_times": {"this_property": ["r²SCAN+U single point with electric field gradients (64 atoms, 81 k-points, spin-polarised): 50 s on 16 vCPUs (AMD EPYC).", "r²SCAN+U single point (64 atoms, 81 k-points, spin-polarised): 95 s on 16 vCPUs (AMD EPYC).", "Together these used 39 vCPU-minutes."]}}